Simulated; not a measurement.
{"formula": "Cs2TlYF6", "space_group": "Fm-3m", "property": "electric field gradients and quadrupole couplings", "method": {"name": "r²SCAN", "program": "dft", "known_error": "In our tests on 74 crystals, 83 quadrupole couplings of various elements lay typically 10% from the measured ones, and within 25% four times in five, though small ones can be far off."}, "notes": ["The gradients are for atoms at rest. Vzz is the tensor's principal value of largest size.", "Spin–orbit coupling is left out, which can move the gradients at and beside Tl. In our tests it moved some heavy elements' by next to nothing, and Bi's in Bi₂Se₃ by over half.", "The remaining notes are on the crystal's structure and ground state.", "The gap of a halide in r²SCAN is typically 25 to 35% too narrow, by our tests.", "With spin–orbit coupling a gap in r²SCAN is usually too narrow, so it needn't be nearer the real one than the gap without."], "structure": {"cell": {"a": 9.645}, "sites": [["Cs", "8c", 0.25, 0.25, 0.25], ["Tl", "4a", 0, 0, 0], ["Y", "4b", 0.5, 0.5, 0.5], ["F", "24e", 0.2756, 0, 0]], "relaxed_in": "r²SCAN", "starting_structure": "a calculated one from the Materials Project"}, "values": {"sites": {"Cs": {"Vzz_1e21_V_per_m2": 0.0}, "Tl": {"Vzz_1e21_V_per_m2": 0.0}, "Y": {"Vzz_1e21_V_per_m2": 0.0}, "F": {"Vzz_1e21_V_per_m2": 0.61, "asymmetry": 0.0, "Vzz_axis": "along ⟨100⟩ (towards a neighbouring Y)"}}}, "ground_state": {"method": "r²SCAN", "program": "dft", "energy_above_hull_meV_per_atom": 18, "magnetic_order": "none"}, "notes_on_the_results": {"notes": ["Among the atoms of F, Vzz lies along 3 different directions.", "By Löwdin's projections, F's p orbital along the axis of Vzz holds 1.85 electrons, and the two across it 1.89 each on average. These counts move charge from anions to cations, so they compare only between sites with like neighbours, and to about 0.03 electron. In our tests an imbalance of under 0.2 electron followed the gradient poorly."]}, "run_times": {"this_property": ["r²SCAN single point with electric field gradients (10 atoms, 6×6×6 k-mesh): 6 s on 4 vCPUs (Intel Xeon).", "r²SCAN single point (10 atoms, 6×6×6 k-mesh): 10 s on 4 vCPUs (Intel Xeon).", "Together these used 64 vCPU-seconds."]}}